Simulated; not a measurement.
{"formula": "Ba4CaLa3Te8", "space_group": "R-3m", "property": "relaxed structure and formation energy", "method": {"name": "r²SCAN+rVV10", "program": "dft"}, "notes": ["A learned potential took the relaxation's first steps, and DFT finished it. No distortion of lower symmetry was looked for, except any that an order of spins or orbitals brings, so the crystal may be unstable against one.", "The values with spin–orbit coupling rest on a further run, with no atom moved. All the others leave it out.", "The hull is built from a list of measured and predicted phases of these elements, in the same method. Most of those were relaxed by a learned potential and then loosely by DFT, which in a few left the potential's cell as it was.", "The states at the Fermi level are averaged over about 0.1 eV.", "A label such as Ba1 counts that element's sites, in the structure's order.", "The formation energy is relative to bcc Ba, fcc Ca, double hcp La and trigonal Te.", "Our list of phases has no other structure of this formula, so none was compared."], "structure": {"cell": {"a": 9.402, "c": 23.531}, "sites": [["Ba", "3a", 0, 0, 0], ["Ba", "9e", 0.5, 0, 0], ["Ca", "3b", 0, 0, 0.5], ["La", "9d", 0.5, 0, 0.5], ["Te", "6c", 0, 0, 0.2435], ["Te", "18h", 0.165, 0.835, 0.5758]], "relaxed_in": "r²SCAN+rVV10", "before_relaxation": {"source": "a calculated one from the Alexandria database", "space_group": "R-3m", "cell": {"a": 9.48, "c": 23.691}, "sites": [["Ba", "3a", 0, 0, 0], ["Ba", "9e", 0.5, 0, 0], ["Ca", "3b", 0, 0, 0.5], ["La", "9d", 0.5, 0, 0.5], ["Te", "6c", 0, 0, 0.2427], ["Te", "18h", 0.1654, 0.8346, 0.5752]]}}, "values": {"formation_energy_eV_per_atom": -1.958, "energy_above_hull_meV_per_atom": 31, "cohesive_energy_eV_per_atom": 4.7, "band_gap_eV": 0.0, "states_at_fermi_level_per_eV_per_atom": 0.42, "unenhanced_sommerfeld_coefficient_mJ_per_K2_per_mol_of_atoms": 1.0, "density_g_per_cm3": 5.61, "volume_Å3_per_atom": 37.53, "magnetic_order": "none", "formation_energy_with_spin_orbit_eV_per_atom": -1.952, "band_gap_with_spin_orbit_eV": 0.0, "states_at_fermi_level_with_spin_orbit_per_eV_per_atom": 0.42, "dimensions_of_bonding": 3, "is_polar": false, "nearest_neighbours_Å": {"Ca–Te": 3.23, "La–Te": 3.26, "Ba–Te": 3.44}, "neighbours": {"Ba1": "6 Te at 3.48 Å [BaTe₆ octahedron, angles 86 to 94°]", "Ba2": "6 Te at 3.44 Å [BaTe₆ octahedron, angles 85 to 95°]", "Ca": "6 Te at 3.23 Å [CaTe₆ octahedron]", "La": "6 Te at 3.26 Å [LaTe₆ octahedron, angles 87 to 93°]", "Te1": "3 La at 3.26 Å and 3 Ba at 3.44 Å", "Te2": "1 Ca at 3.23 Å, 2 La at 3.26 Å and 3 Ba (2 at 3.44 and 1 at 3.48 Å)"}, "lowest_mixture_of_other_formulas": [{"formula": "BaTe", "space_group": "Fm-3m", "share_of_atoms": 0.5, "formation_energy_eV_per_atom": -2.114, "structure_is_from": "the Materials Project"}, {"formula": "LaTe", "space_group": "Fm-3m", "share_of_atoms": 0.375, "formation_energy_eV_per_atom": -1.842, "structure_is_from": "the Materials Project"}, {"formula": "CaTe", "space_group": "Fm-3m", "share_of_atoms": 0.125, "formation_energy_eV_per_atom": -1.927, "structure_is_from": "the Materials Project"}], "energy_above_that_mixture_meV_per_atom": 31}, "notes_on_the_results": {"notes": ["Through its 6 Te, Ba1 shares edges with 6 Ba and 6 La, and corners with 6 Ca. Through its 6 Te, Ba2 shares edges with 6 Ba, 2 Ca and 4 La, and corners with 6 La. Through its 6 Te, Ca shares edges with 6 Ba and 6 La, and corners with 6 Ba. Through its 6 Te, La shares edges with 6 Ba, 2 Ca and 4 La, and corners with 6 Ba.", "No lower state came from starting with parallel or opposed spins. The first, coarse run had moments, which died in the relaxation."], "on_the_method": {"known_error": "On compounds with a large volume per atom in our tests, it missed measured formation enthalpies by 0.06 eV per atom and volumes by 1.7% on average. Its competing phases and elements may have used any of our builds. Put on one zero, their energies agreed within 0.13 meV per atom in nine of ten, but about one magnetic run in fifty ended in another state."}}, "run_times": {"relaxation_and_ground_state": ["The learned potential PET-MAD, first guess at the structure, which DFT may not use (16 atoms): 9 s on 4 vCPUs (AMD EPYC).", "r²SCAN+rVV10 single point, 2 runs (16 atoms): 19 s (4×4×4 k-mesh, light settings) and 24 s (16 k-points, spin-polarised) on 4 vCPUs (AMD EPYC).", "r²SCAN+rVV10 single point, 6 runs (spin-polarised, light settings): from 10 s (16 atoms, 4×4×4 k-mesh) to 34 s (32 atoms, 32 k-points) on 16 vCPUs (AMD EPYC), summing to 1.8 min.", "r²SCAN+rVV10 relaxation, 3 runs (16 atoms): from 25 s (7×7×7 k-mesh, 2 steps) to 29 s (4×4×4 k-mesh, spin-polarised, 5 steps) on 16 vCPUs (AMD EPYC), summing to 82 s.", "r²SCAN+rVV10 single point with band energies (16 atoms, 108 k-points, bands at 60 k-points): 24 s on 16 vCPUs (AMD EPYC).", "r²SCAN+rVV10 single point with density of states (16 atoms, 3×3×3 k-mesh, 6×6×6 k-mesh for the density of states): 12 s on 16 vCPUs (AMD EPYC).", "r²SCAN+rVV10+SOC single point with density of states (16 atoms, 3×3×3 k-mesh, 6×6×6 k-mesh for the density of states): 44 s on 16 vCPUs (AMD EPYC).", "Together these used 75 vCPU-minutes."]}}